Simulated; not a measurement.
{"formula": "Ca2Ru2As2N", "space_group": "C2/m", "property": "electric field gradients and quadrupole couplings", "method": {"name": "r²SCAN", "program": "dft", "known_error": "In our tests on 74 crystals, 83 quadrupole couplings of various elements lay typically 10% from the measured ones, and within 25% four times in five, though small ones can be far off."}, "notes": ["The gradients are for atoms at rest. Vzz is the tensor's principal value of largest size. A coupling is the size of eQVzz/h, for the isotope's tabulated quadrupole moment Q (Stone, IAEA, INDC(NDS)-0833, 2021)."], "caution": "Some of these results are doubtful; see the notes after them.", "values": {"sites": {"Ca": {"Vzz_1e21_V_per_m2": 1.05, "asymmetry": 0.64, "isotope": "43Ca", "quadrupole_coupling_size_MHz": 1.04, "highest_NQR_line_MHz": 0.212}, "Ru": {"Vzz_1e21_V_per_m2": 2.85, "asymmetry": 0.47, "isotope": "101Ru", "quadrupole_coupling_size_MHz": 31.7, "highest_NQR_line_MHz": 9.14}, "As": {"Vzz_1e21_V_per_m2": -6.48, "asymmetry": 0.92, "Vzz_axis": "at 21° to its shortest bond (to Ru)", "isotope": "75As", "quadrupole_coupling_size_MHz": 48.7, "highest_NQR_line_MHz": 27.6}, "N": {"Vzz_1e21_V_per_m2": -1.83, "asymmetry": 0.32, "isotope": "14N", "quadrupole_coupling_size_MHz": 0.905, "highest_NQR_line_MHz": 0.752}}}, "structure": {"cell": {"a": 11.348, "b": 3.902, "c": 6.882, "beta": 124.04}, "sites": [["Ca", "4i", 0.4409, 0, 0.7058], ["Ru", "4i", 0.1848, 0, 0.069], ["As", "4i", 0.1763, 0, 0.7064], ["N", "2a", 0, 0, 0]], "relaxed_in": "r²SCAN", "starting_structure": "a calculated one from the Alexandria database"}, "ground_state": {"method": "r²SCAN", "program": "dft", "energy_above_hull_meV_per_atom": 11, "magnetic_order": "none"}, "notes_on_the_results": {"notes": ["By Löwdin's projections, As's p orbital along the axis of Vzz holds 1.28 electrons, and the two across it 1.22 each on average. These counts move charge from anions to cations, so they compare only between sites with like neighbours, and to about 0.03 electron. In our tests an imbalance of under 0.2 electron followed the gradient poorly.", "At Ca, Ru and N, a coarser mesh of k-points may change the gradient by up to a quarter, or by 0.04 × 10²¹ V/m² where it is small.", "Where the asymmetry is near 1, Vzz's sign and axis say little."]}, "run_times": {"this_property": ["r²SCAN single point with electric field gradients, 2 runs (7 atoms): 14 s (1,536 k-points) and 27 s (3,600 k-points) on 16 vCPUs (AMD EPYC).", "r²SCAN single point (7 atoms, 720 k-points): 14 s on 16 vCPUs (AMD EPYC).", "Together these used 15 vCPU-minutes."]}}